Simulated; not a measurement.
{"formula": "C15H10CsNO5", "space_group": "P2_1", "property": "orbital make-up of the electronic states", "method": {"name": "r²SCAN+rVV10, with Löwdin's projections of the states", "program": "our DFT code", "known_error": "In our tests on 61 crystals, our DFT code and VASP agreed within 0.05 eV on a centre and 1 point on a share nine times in ten, but another choice of orbitals often changes a share by 10 to 60% of itself, and typically moves a centre by 0.1 eV, or by 0.3 for an early metal's d and 0.7 for a metal's p."}, "notes": ["Our DFT code projects the states on free atoms' orbitals, made orthogonal by Löwdin's method, and our own script averages over energy, so counts and shares are approximate.", "A shell's centre is the mean energy of the middle 80% of its filled states, over all its element's atoms, and its marks are the means around their 10% and 90% points. Its count includes its share of the bonds, so a formally empty shell has one too.", "Energies are from the valence-band top, and states are counted down to −12 eV, or −17 for Cs 5p. A shell may have gaps between its marks, so its centre is a mean and needn't be a level. Weight in a distant band can pull a mark far out, and the centre too.", "The shares of the highest filled and the lowest empty state are means over any states that are degenerate with them. Those within 0.3 eV can differ, since a flatter band nearby can outweigh that state.", "The rest of the states lies in shells that aren't named, such as most elements' outer s, or in no orbital, as between the atoms. Most metals' empty p shells aren't projected on, so their neighbours' counts and shares take in part of that weight.", "The empty d shell of Cs isn't projected on, so the other atoms' shares take in part of that weight.", "These states are calculated without spin–orbit coupling, which would split Cs 5p.", "The remaining notes are on the crystal's structure and ground state.", "The gap in r²SCAN+rVV10 is typically 20 to 30% too narrow, by our tests."], "caution": "Some of these results are doubtful; see the notes after them.", "values": {"filled_shells": {"Cs 5p": {"electrons_per_atom": 6.0, "centre_eV": -6.2, "lower_mark_eV": -7.0, "upper_mark_eV": -4.8}, "C 2p": {"electrons_per_atom": 2.6, "centre_eV": -5.1, "lower_mark_eV": -9.8, "upper_mark_eV": -1.3}, "O 2p": {"electrons_per_atom": 4.7, "centre_eV": -2.89, "lower_mark_eV": -6.9, "upper_mark_eV": -0.3}, "N 2p": {"electrons_per_atom": 3.5, "centre_eV": -5.93, "lower_mark_eV": -11.4, "upper_mark_eV": -1.2}, "H 1s": {"electrons_per_atom": 0.7, "centre_eV": -5.66, "lower_mark_eV": -10.1, "upper_mark_eV": -2.5}}, "shares_within_0.3_eV_of_the_valence_band_top_percent": {"O 2p": 76, "C 2p": 17, "N 2p": 2, "H 1s": 1, "the rest": 3}, "shares_within_0.3_eV_of_the_conduction_band_bottom_percent": {"C 2p": 82, "O 2p": 15, "the rest": 3}, "shares_of_the_highest_filled_state_percent": {"O 2p": 67, "C 2p": 24, "N 2p": 4, "H 1s": 3, "the rest": 2}, "shares_of_the_lowest_empty_state_percent": {"C 2p": 81, "O 2p": 16, "the rest": 3}}, "structure": {"cell": {"a": 9.258, "b": 6.525, "c": 11.191, "beta": 100.78}, "sites": [["Cs", "2a", 0.0858, -0.0013, 0.1208], ["C", "2a", 0.0773, 0.5075, 0.3169], ["C", "2a", 0.0812, 0.5043, 0.4429], ["C", "2a", 0.2063, 0.5053, 0.2721], ["C", "2a", 0.2156, 0.4917, 0.6554], ["C", "2a", 0.214, 0.5004, 0.5237], ["C", "2a", 0.2684, 0.3025, 0.8998], ["C", "2a", 0.3431, 0.6845, 0.928], ["C", "2a", 0.3439, 0.5039, 0.3521], ["C", "2a", 0.3469, 0.5023, 0.4795], ["C", "2a", 0.3604, 0.4815, 0.8651], ["C", "2a", 0.3873, 0.0023, 0.4829], ["C", "2a", 0.3895, 0.0048, 0.6086], ["C", "2a", 0.4828, 0.5018, 0.561], ["C", "2a", 0.4866, 0.5002, 0.6925], ["C", "2a", 0.4788, 0.506, 0.3105], ["O", "2a", 0.1027, 0.4786, 0.6965], ["O", "2a", 0.2085, 0.3273, 0.99], ["O", "2a", 0.2022, 0.7744, 0.8986], ["O", "2a", 0.2696, 0.141, 0.8382], ["O", "2a", 0.3974, 0, 0.2338], ["N", "2a", 0.3526, 0.4972, 0.7328], ["H", "2a", 0.0197, 0.0043, 0.5211], ["H", "2a", 0.0283, 0.0125, 0.7441], ["H", "2a", 0.2053, 0.5018, 0.1746], ["H", "2a", 0.2193, 0.9201, 0.8776], ["H", "2a", 0.2881, 0.0099, 0.6437], ["H", "2a", 0.2838, 0.0019, 0.4188], ["H", "2a", 0.3713, 0.6527, 0.026], ["H", "2a", 0.4261, 0.7908, 0.9058], ["H", "2a", 0.4743, 0.4364, 0.8997], ["H", "2a", 0.4782, 0.5114, 0.2136]], "relaxed_in": "r²SCAN+rVV10", "starting_structure": "a measured one from the Crystallography Open Database"}, "ground_state": {"method": "r²SCAN+rVV10", "program": "our DFT code", "energy_above_hull_meV_per_atom": 180, "magnetic_order": "none"}, "notes_on_the_results": {"notes": ["What a shell has below the lowest energy that is counted, as in the 2s bands of N, O and F, is left out, so its count can be short. That limit may run through a band here, so the marks and centres of N 2p and H 1s may depend on it.", "Cs 5p nowhere holds most of the states, so it has no band of its own."]}, "run_times": {"this_property": ["Our DFT code, r²SCAN+rVV10 single point with density of states (64 atoms, 36 k-points, 270-point k-mesh for the density of states): 3.8 min on 16 vCPUs (AMD EPYC)."]}}